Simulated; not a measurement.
{"formula": "CaPdO3", "space_group": "Imma", "property": "band gap", "method": {"name": "HSE06, without phonons or spin–orbit coupling, but for the values that name the coupling", "program": "dft", "known_error": "We have no test on such crystals, and in our tests on nine compounds of Pd, Pt or Ir without moments, none an oxide, fluoride or chloride, HSE06 missed the measured gap by 0.3 eV on average, either way."}, "notes": ["Coordinates of k are in the reciprocal axes of the conventional cell."], "values": {"band_gap_eV": 1.21, "gap_type": "indirect", "valence_top_at": "zone-boundary point k = (0, 1, 0)", "conduction_bottom_at": "Γ", "least_direct_gap_eV": 1.62, "least_direct_gap_at": "zone-boundary point k = (0, 1, 0)", "band_gap_with_spin_orbit_eV": 1.21}, "structure": {"cell": {"a": 5.409, "b": 7.713, "c": 5.548}, "sites": [["Ca", "4e", 0, 0.25, 0.4841], ["Pd", "4a", 0, 0, 0], ["O", "4e", 0, 0.25, 0.8912], ["O", "8g", 0.25, 0.0665, 0.25]], "relaxed_in": "r²SCAN", "starting_structure": "a calculated one from the Open Quantum Materials Database"}, "ground_state": {"method": "r²SCAN", "program": "dft", "energy_above_hull_meV_per_atom": 86, "band_gap_eV": 0.24, "magnetic_order": "none"}, "notes_on_the_results": {"notes": ["Spin–orbit coupling doesn't change the gap in r²SCAN on this structure, and so is taken not to change HSE06's.", "The remaining notes are on the crystal's structure and ground state.", "The crystal lies 86 meV per atom above another structure of this formula, one built by analogy with a form of CaRhO₃, in space group P2_1/m."]}, "run_times": {"this_property": ["HSE06 single point with band energies (10 atoms, 5×5×5 k-mesh, bands at 3 k-points): 23 s on 16 vCPUs (Intel Xeon).", "r²SCAN+SOC single point with band energies (10 atoms, 5×5×5 k-mesh, with a search for the band edges over many further k-points): 9 s on 16 vCPUs (Intel Xeon).", "Together these used 8.5 vCPU-minutes.", "Of these, the runs added for a study of the band edges with spin–orbit coupling (methods run: r²SCAN+SOC) used 2.4 vCPU-minutes.", "A calculation may also rest on runs that weren't added for it."]}}